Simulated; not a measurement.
{"formula": "Rb2AgNbS4", "space_group": "Fddd", "property": "phonon spectrum", "method": {"name": "harmonic phonons by finite displacements in r²SCAN+rVV10", "program": "The DFT code for the forces and phonopy 4.13 for the interpolation, with our own scripts for the force constants and sums", "known_error": "In our tests of r²SCAN on insulators without moments, the highest optical frequency at Γ, without any longitudinal shift, was typically 1.3% from the measured one (91 crystals) and the entropy at 298 K 1.2% (62), with nine in ten within about 6 and 4%, but one soft polar mode was 30% too low."}, "notes": ["The force constants are from frozen waves at 5 distinct wavevectors, on a superlattice that is at least 11 Å across.", "The LO–TO splitting is from Born charges and ε∞ found by perturbation theory with r²SCAN.", "The optical frequencies at Γ are without the shift of the longitudinal modes.", "The sums over the modes are given whether or not the crystal survives to each temperature, and leave out anharmonicity and thermal expansion.", "An instability between the calculated wavevectors could be missed, as could a weak one to a uniform strain.", "The Debye temperature is that of a Debye spectrum with the same mean frequency, and can lie far from the usual one, which rests on the sound waves.", "The dispersion's lines are in the reciprocal axes of the conventional cell, and run from Γ up to the wave that doubles the primitive cell. A point with * is interpolated, which is least sure for the lowest branches, and can make a real mode imaginary. At ζ = 0 the longitudinal modes have their shift for that direction.", "Wavevectors q are in the reciprocal axes of the conventional cell. After ≡ comes the shortest equivalent one.", "The remaining notes are on the crystal's structure and ground state.", "r²SCAN+rVV10 puts Cu's and Ag's filled d levels too high, so such a compound's gap is typically 0.6 to 1.1 eV too narrow, and can close."], "structure": {"origin_choice": 2, "cell": {"a": 5.906, "b": 13.459, "c": 23.266}, "sites": [["Rb", "16g", 0.125, 0.125, 0.4443], ["Ag", "8a", 0.125, 0.125, 0.125], ["Nb", "8b", 0.125, 0.125, 0.625], ["S", "32h", 0.0917, 0.2737, 0.9322]], "relaxed_in": "r²SCAN+rVV10", "starting_structure": "a measured one from the Crystallography Open Database"}, "values": {"has_imaginary_modes": false, "highest_frequency_cm-1": 447, "optical_frequencies_at_gamma_cm-1": [15, 28, 31, 42, 45, 48, 49, 54, 70, 73, 73, 76, 77, 83, 86, 87, 90, 91, 92, 92, 94, 154, 156, 157, 158, 161, 168, 170, 172, 197, 200, 202, 204, 250, 250, 254, 254, 414, 416, 416, 422, 423, 428, 432, 443], "highest_longitudinal_frequency_at_gamma_cm-1": 444, "frequencies_at_zone_boundary_cm-1": {"q = (0, 0, 1)": [14, 14, 24, 24, 32, 32, 35, 35, 49, 49, 62, 62, 70, 70, 75, 75, 83, 83, 86, 86, 94, 94, 105, 105, 154, 154, 158, 158, 165, 165, 171, 171, 200, 200, 203, 203, 250, 250, 254, 254, 415, 415, 418, 418, 429, 429, 443, 443], "q = (1/2, 1/2, 1/2)": [22, 30, 36, 39, 40, 43, 46, 51, 52, 58, 64, 65, 70, 75, 78, 82, 85, 87, 91, 95, 102, 103, 116, 116, 131, 133, 155, 155, 161, 163, 164, 166, 204, 205, 206, 207, 239, 241, 265, 265, 413, 415, 426, 427, 429, 434, 434, 446], "q = (1, 0, 0) ≡ (0, 1, 1)": [27, 27, 37, 37, 38, 38, 49, 49, 50, 50, 63, 63, 67, 67, 77, 77, 85, 85, 89, 89, 94, 94, 96, 96, 152, 152, 155, 155, 165, 165, 168, 168, 198, 198, 205, 205, 250, 250, 256, 256, 414, 414, 422, 422, 429, 429, 442, 442], "q = (0, 1, 0)": [29, 29, 31, 31, 46, 46, 50, 50, 50, 50, 54, 54, 72, 72, 78, 78, 81, 81, 91, 91, 95, 95, 96, 96, 152, 152, 155, 155, 164, 164, 168, 168, 198, 198, 205, 205, 250, 250, 256, 256, 414, 414, 422, 422, 432, 432, 441, 441]}, "dispersion_cm-1": {"(ζ, 0, 0)": {"ζ = 0": [0, 0, 0, 15, 28, 31, 42, 45, 49, 52, 54, 70, 73, 73, 77, 80, 85, 86, 87, 90, 91, 92, 92, 93, 156, 156, 157, 158, 161, 168, 170, 172, 197, 200, 202, 204, 250, 250, 254, 257, 414, 416, 423, 423, 428, 432, 443, 444], "ζ = 1/2*": [15, 34, 37, 38, 42, 43, 46, 48, 52, 59, 66, 69, 70, 73, 77, 78, 86, 86, 93, 98, 100, 101, 116, 116, 130, 134, 156, 156, 160, 163, 164, 165, 204, 205, 206, 209, 239, 241, 264, 265, 413, 415, 425, 426, 430, 433, 438, 443], "ζ = 1": [27, 27, 37, 37, 38, 38, 49, 49, 50, 50, 63, 63, 67, 67, 77, 77, 85, 85, 89, 89, 94, 94, 96, 96, 152, 152, 155, 155, 165, 165, 168, 168, 198, 198, 205, 205, 250, 250, 256, 256, 414, 414, 422, 422, 429, 429, 442, 442]}, "(0, ζ, 0)": {"ζ = 0": [0, 0, 0, 15, 28, 31, 42, 45, 48, 52, 54, 70, 73, 73, 76, 77, 83, 86, 87, 90, 91, 92, 93, 110, 154, 156, 157, 158, 161, 168, 170, 172, 197, 200, 204, 204, 250, 250, 254, 254, 414, 416, 416, 423, 428, 432, 443, 443], "ζ = 1/2*": [15, 21, 24, 34, 37, 37, 39, 47, 48, 51, 53, 64, 71, 72, 75, 79, 83, 86, 88, 91, 92, 92, 93, 106, 154, 155, 155, 156, 162, 167, 170, 170, 197, 199, 204, 204, 250, 250, 255, 255, 414, 415, 418, 425, 426, 435, 439, 443], "ζ = 1": [29, 29, 31, 31, 46, 46, 50, 50, 50, 50, 54, 54, 72, 72, 78, 78, 81, 81, 91, 91, 95, 95, 96, 96, 152, 152, 155, 155, 164, 164, 168, 168, 198, 198, 205, 205, 250, 250, 256, 256, 414, 414, 422, 422, 432, 432, 441, 441]}, "(0, 0, ζ)": {"ζ = 0": [0, 0, 0, 15, 28, 31, 42, 45, 48, 49, 55, 70, 73, 73, 76, 77, 83, 86, 87, 90, 91, 92, 93, 109, 154, 156, 157, 158, 161, 168, 170, 172, 200, 200, 202, 204, 250, 250, 254, 254, 414, 416, 416, 423, 423, 432, 443, 443], "ζ = 1/2*": [9, 9, 20, 21, 26, 29, 41, 41, 48, 49, 56, 70, 71, 72, 76, 77, 79, 84, 86, 89, 93, 94, 99, 108, 154, 156, 158, 158, 162, 167, 171, 172, 200, 200, 203, 203, 250, 250, 254, 254, 414, 416, 416, 420, 426, 431, 443, 443], "ζ = 1": [14, 14, 24, 24, 32, 32, 35, 35, 49, 49, 62, 62, 70, 70, 75, 75, 83, 83, 86, 86, 94, 94, 105, 105, 154, 154, 158, 158, 165, 165, 171, 171, 200, 200, 203, 203, 250, 250, 254, 254, 415, 415, 418, 418, 429, 429, 443, 443]}}, "density_of_states": {"bin_width_cm-1": 25, "percent_of_modes": [2, 14, 13, 17, 3, 2, 14, 1, 7, 4, 4, 0, 0, 0, 0, 0, 7, 10]}, "mean_frequency_cm-1": 168, "mean_frequency_by_element_cm-1": {"Rb": 66, "Ag": 84, "Nb": 224, "S": 227}, "debye_temperature_of_the_mean_frequency_K": 323, "widest_gap_cm-1": 148, "branch_groups": [{"branches": 24, "range_cm-1": [0, 116], "kinetic_energy_percent": {"Rb": 50, "S": 22, "Ag": 19}}, {"branches": 8, "range_cm-1": [130, 172], "kinetic_energy_percent": {"S": 69, "Nb": 17, "Ag": 13}}, {"branches": 4, "range_cm-1": [197, 209], "kinetic_energy_percent": {"S": 92}}, {"branches": 4, "range_cm-1": [239, 265], "kinetic_energy_percent": {"S": 90}}, {"branches": 8, "range_cm-1": [413, 447], "kinetic_energy_percent": {"S": 73, "Nb": 26}}], "zero_point_energy_meV_per_atom": 31.3, "vibrational_free_energy_meV_per_atom": {"50 K": 30, "100 K": 23, "200 K": -2, "298 K": -37, "600 K": -189, "1000 K": -449}, "vibrational_entropy_J_per_K_mol_atoms": {"50 K": 7.8, "100 K": 17.2, "200 K": 30.3, "298 K": 39.2, "600 K": 55.9, "1000 K": 68.4}, "isochoric_heat_capacity_J_per_K_mol_atoms": {"50 K": 10.4, "100 K": 16.4, "200 K": 21.3, "298 K": 23.0, "600 K": 24.4, "1000 K": 24.7}, "isochoric_specific_heat_at_298_K_J_per_g_K": 0.368, "mean_on_site_force_constant_N_per_m": {"Rb": 26, "Ag": 69, "Nb": 414, "S": 128}, "rms_displacement_along_one_axis_at_298_K_Å": {"Rb": 0.189, "Ag": 0.182, "Nb": 0.118, "S": 0.154}, "rms_displacement_along_one_axis_at_0_K_Å": {"Rb": 0.06, "Ag": 0.054, "Nb": 0.041, "S": 0.061}, "rms_displacement_by_axis_at_298_K_Å": {"Rb": {"a": 0.217, "b": 0.188, "c": 0.156}, "Ag": {"a": 0.105, "b": 0.184, "c": 0.233}, "Nb": {"a": 0.096, "b": 0.126, "c": 0.13}, "S": {"a": 0.135, "b": 0.162, "c": 0.164}}}, "ground_state": {"method": "r²SCAN+rVV10", "program": "dft", "energy_above_hull_meV_per_atom": 0, "magnetic_order": "none"}, "notes_on_the_results": {"notes": ["The zone's boundary is listed only where a wave doubles the cell. The softest mode there has 36% of its kinetic energy on Rb, 25% on S, 21% on Ag and 18% on Nb."]}, "run_times": {"this_property": ["r²SCAN+rVV10 single point, 60 runs: from 18 s (16 atoms, 96 k-points) to 71 s (32 atoms, 48 k-points) on 16 vCPUs, summing to 43 min.", "r²SCAN DFPT permittivity and Born charges with their ground state (16 atoms, 40 k-points, further k-points of its own for the field's response): 16 s on 16 vCPUs (AMD EPYC).", "phonopy, phonon spectrum and thermal properties from given force constants (16 atoms): 5 s on 4 vCPUs (AMD EPYC).", "phonopy, phonon density of states from given force constants (16 atoms): 3 s on 4 vCPUs (AMD EPYC).", "phonopy, phonon dispersion from given force constants (16 atoms): 2 s on 4 vCPUs (AMD EPYC).", "Together these used 11 vCPU-hours."]}}